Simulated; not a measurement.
{"material": "amorphous Sr₀.₅Ti₀.₅O₀.₉₁N₀.₃₉ on GaN", "family": "amorphous insulators on GaN and silicon carbide", "design": {"channel": "GaN", "host": "Ti", "guest": "Sr", "share": 0.5, "nitrogen": 0.3}, "what": "one periodic stack of amorphous Sr₀.₅Ti₀.₅O₀.₉₁N₀.₃₉ and GaN(0001), with two interfaces", "formula": "Ga120Sr25Ti25H18N142O51", "method": "Quenched from the melt with the learned potential PET-MAD, and partly relaxed in r²SCAN with the channel's inner planes held. The barriers use this stack's line-up, HSE06 edges for the channel, and dielectric-dependent PBE0 edges for the vibrating glass. The channel is two mirrored halves, whose backs are capped with hydrogen and face each other across a gap.", "check_against_measurements": {"summary": "Barriers for holes were compared with 18 photoemission values from three groups, mostly of simple oxides on GaN. A change of insulator within one group's values was 0.63 eV off, against 1.03 eV for predicting no change, but among the metal oxides alone it was hardly better than predicting no change. Barriers for electrons failed the same check (1.6 eV off, no better than no change), and oxynitrides, the interface's own dipole and the other properties are unchecked.", "properties": {"barrier for holes": {"bar": "missed, with an error in a change of 0.63 eV, where 0.5 was allowed and predicting no change gives 1.03", "least_change_taken_as_resolved": "0.65 eV"}}, "failed": {"barrier for electrons": "an error in a change of 1.63 eV, against a bar of 0.50 and 1.60 for predicting no change"}}, "known_limit": "Against 12 measured cases on GaN and SiC, ten of this method's conduction edges were within about 0.8 eV, as often high as low. MgO's was about 3 eV too low, and that of an oxide of Al and Ti 1.5 eV too high. So a change in the barrier for electrons between insulators was no better than predicting none.", "caveats": ["By our own rule, a cell is partly crystallised if its cations' strongest Bragg peak is over half a perfect crystal's. Glassy ones have 0.15 to 0.4 of it, and some lie between.", "The hybrid's gaps of these glasses can miss those of real films by about 2 eV either way. Silica's is 9.9 eV against a measured 8.9 (Afanas'ev and Stesmans, 2000), and MgO's barriers on GaN are 2.3 eV for holes and 0.1 for electrons, against a measured 1.2 and 2.8 (Supardan and colleagues, 2019)."], "against_photoemission": "This very pair wasn't compared. In the check's TiO₂ on GaN, the insulator's conduction edge over the channel's valence edge is 0.53 eV above one group's measured value, and the barrier for holes is 0.34 eV above one group's measured value. Nitrogen moves the valence edge, and this design may miss by another amount.", "quench_ps": 13.8, "partly_crystallised": false, "strongest_bragg_peak_of_the_cations": 0.15, "barriers_ev": {"electrons": 0.419, "holes": 0.581}, "r2scan_gap_at_one_k_point_ev": 1.673, "largest_force_left_ev_angstrom": 0.096, "structure_from_learned_potential": {"lattice_angstrom": [[9.567, 5.524, 0.0], [-9.567, 5.524, 0.0], [0.0, 0.0, 50.64]], "sites_fractional": [["Ga", 0.9983, 0.5024, 0.5545], ["Ga", 0.1678, 0.838, 0.5541], ["Ga", 0.996, 0.9969, 0.5533], ["Ga", 0.163, 0.339, 0.5537], ["Ga", 0.3316, 0.6695, 0.5553], ["Ga", 0.3325, 0.1711, 0.546], ["Ga", 0.5001, 0.5037, 0.5525], ["Ga", 0.6621, 0.8373, 0.5535], ["Ga", 0.501, 0.0014, 0.5543], ["Ga", 0.6663, 0.3315, 0.5575], ["Ga", 0.8334, 0.6685, 0.5548], ["Ga", 0.8375, 0.1673, 0.5544], ["N", 0.1667, 0.6699, 0.5419], ["N", 0.3337, 0.0035, 0.5411], ["N", 0.1634, 0.1689, 0.5412], ["N", 0.3323, 0.5032, 0.5416], ["N", 0.495, 0.8336, 0.5406], ["N", 0.5021, 0.3357, 0.5408], ["N", 0.6679, 0.6718, 0.5414], ["N", 0.8319, 0.999, 0.5406], ["N", 0.668, 0.1677, 0.5425], ["N", 0.8295, 0.4987, 0.5418], ["N", 1.0, 0.8338, 0.541], ["N", 0.999, 0.3386, 0.5406], ["Ga", 0.1666, 0.6663, 0.5032], ["Ga", 0.3335, 0.9981, 0.5019], ["Ga", 0.164, 0.1669, 0.5019], ["Ga", 0.3331, 0.501, 0.5029], ["Ga", 0.4992, 0.8328, 0.5026], ["Ga", 0.5034, 0.3358, 0.502], ["Ga", 0.6681, 0.6683, 0.5029], ["Ga", 0.8326, 0.9999, 0.5026], ["Ga", 0.6674, 0.1675, 0.5036], ["Ga", 0.8329, 0.4996, 0.5035], ["Ga", 0.9995, 0.8327, 0.5028], ["Ga", 0.9992, 0.3343, 0.5027], ["N", 0.0, 0.5, 0.4901], ["N", 0.1667, 0.8333, 0.4901], ["N", 0.0, 0.0, 0.4901], ["N", 0.1667, 0.3333, 0.4901], ["N", 0.3333, 0.6667, 0.4901], ["N", 0.3333, 0.1667, 0.4901], ["N", 0.5, 0.5, 0.4901], ["N", 0.6667, 0.8333, 0.4901], ["N", 0.5, 0.0, 0.4901], ["N", 0.6667, 0.3333, 0.4901], ["N", 0.8333, 0.6667, 0.4901], ["N", 0.8333, 0.1667, 0.4901], ["Ga", 0.0, 0.5, 0.4515], ["Ga", 0.1667, 0.8333, 0.4515], ["Ga", 0.0, 0.0, 0.4515], ["Ga", 0.1667, 0.3333, 0.4515], ["Ga", 0.3333, 0.6667, 0.4515], ["Ga", 0.3333, 0.1667, 0.4515], ["Ga", 0.5, 0.5, 0.4515], ["Ga", 0.6667, 0.8333, 0.4515], ["Ga", 0.5, 0.0, 0.4515], ["Ga", 0.6667, 0.3333, 0.4515], ["Ga", 0.8333, 0.6667, 0.4515], ["Ga", 0.8333, 0.1667, 0.4515], ["N", 0.1667, 0.6667, 0.4388], ["N", 0.3333, 1.0, 0.4388], ["N", 0.1667, 0.1667, 0.4388], ["N", 0.3333, 0.5, 0.4388], ["N", 0.5, 0.8333, 0.4388], ["N", 0.5, 0.3333, 0.4388], ["N", 0.6667, 0.6667, 0.4388], ["N", 0.8333, 1.0, 0.4388], ["N", 0.6667, 0.1667, 0.4388], ["N", 0.8333, 0.5, 0.4388], ["N", 0.0, 0.8333, 0.4388], ["N", 1.0, 0.3333, 0.4388], ["Ga", 0.1667, 0.6667, 0.4002], ["Ga", 0.3333, 1.0, 0.4002], ["Ga", 0.1667, 0.1667, 0.4002], ["Ga", 0.3333, 0.5, 0.4002], ["Ga", 0.5, 0.8333, 0.4002], ["Ga", 0.5, 0.3333, 0.4002], ["Ga", 0.6667, 0.6667, 0.4002], ["Ga", 0.8333, 1.0, 0.4002], ["Ga", 0.6667, 0.1667, 0.4002], ["Ga", 0.8333, 0.5, 0.4002], ["Ga", 0.0, 0.8333, 0.4002], ["Ga", 1.0, 0.3333, 0.4002], ["N", 0.0, 0.5, 0.3876], ["N", 0.1667, 0.8333, 0.3876], ["N", 0.0, 0.0, 0.3876], ["N", 0.1667, 0.3333, 0.3876], ["N", 0.3333, 0.6667, 0.3876], ["N", 0.3333, 0.1667, 0.3876], ["N", 0.5, 0.5, 0.3876], ["N", 0.6667, 0.8333, 0.3876], ["N", 0.5, 0.0, 0.3876], ["N", 0.6667, 0.3333, 0.3876], ["N", 0.8333, 0.6667, 0.3876], ["N", 0.8333, 0.1667, 0.3876], ["Ga", 0.0, 0.5, 0.3489], ["Ga", 0.1667, 0.8333, 0.3489], ["Ga", 0.0, 0.0, 0.3489], ["Ga", 0.1667, 0.3333, 0.3489], ["Ga", 0.3333, 0.6667, 0.3489], ["Ga", 0.3333, 0.1667, 0.3489], ["Ga", 0.5, 0.5, 0.3489], ["Ga", 0.6667, 0.8333, 0.3489], ["Ga", 0.5, 0.0, 0.3489], ["Ga", 0.6667, 0.3333, 0.3489], ["Ga", 0.8333, 0.6667, 0.3489], ["Ga", 0.8333, 0.1667, 0.3489], ["N", 0.1667, 0.6667, 0.3363], ["N", 0.3333, 1.0, 0.3363], ["N", 0.1667, 0.1667, 0.3363], ["N", 0.3333, 0.5, 0.3363], ["N", 0.5, 0.8333, 0.3363], ["N", 0.5, 0.3333, 0.3363], ["N", 0.6667, 0.6667, 0.3363], ["N", 0.8333, 1.0, 0.3363], ["N", 0.6667, 0.1667, 0.3363], ["N", 0.8333, 0.5, 0.3363], ["N", 0.0, 0.8333, 0.3363], ["N", 1.0, 0.3333, 0.3363], ["H", 0.3333, 1.0, 0.3161], ["H", 0.1667, 0.1667, 0.3161], ["H", 0.3333, 0.5, 0.3161], ["H", 0.5, 0.8333, 0.3161], ["H", 0.6667, 0.6667, 0.3161], ["H", 0.6667, 0.1667, 0.3161], ["H", 0.8333, 0.5, 0.3161], ["H", 0.0, 0.8333, 0.3161], ["H", 1.0, 0.3333, 0.3161], ["Ga", 0.007, 0.5086, 0.9968], ["Ga", 0.1632, 0.8365, 0.9992], ["Ga", 0.9778, 0.9946, 0.9957], ["Ga", 0.146, 0.3093, 0.9994], ["Ga", 0.3402, 0.6603, 0.0013], ["Ga", 0.3311, 0.1605, 0.0084], ["Ga", 0.513, 0.4879, 0.9982], ["Ga", 0.6804, 0.8297, 0.0002], ["Ga", 0.5082, 0.0021, 0.9983], ["Ga", 0.6681, 0.3555, 0.997], ["Ga", 0.8236, 0.6849, 0.001], ["Ga", 0.8532, 0.1726, 0.9985], ["N", 0.1744, 0.671, 0.0121], ["N", 0.3384, 0.9962, 0.0125], ["N", 0.1616, 0.1551, 0.0129], ["N", 0.3318, 0.483, 0.0093], ["N", 0.5085, 0.8339, 0.0111], ["N", 0.4976, 0.3235, 0.0153], ["N", 0.6518, 0.6569, 0.0157], ["N", 0.8277, 0.0034, 0.0147], ["N", 0.6769, 0.1791, 0.008], ["N", 0.8412, 0.5141, 0.0106], ["N", 0.002, 0.8407, 0.0131], ["N", 0.0028, 0.345, 0.0133], ["Ga", 0.1666, 0.6664, 0.0506], ["Ga", 0.3338, 0.9967, 0.0518], ["Ga", 0.1634, 0.1647, 0.0517], ["Ga", 0.3337, 0.4965, 0.0498], ["Ga", 0.5024, 0.8338, 0.0505], ["Ga", 0.5019, 0.3345, 0.0528], ["Ga", 0.6652, 0.6658, 0.0526], ["Ga", 0.8331, 0.0004, 0.0518], ["Ga", 0.6694, 0.1696, 0.0492], ["Ga", 0.8356, 0.5024, 0.0499], ["Ga", 0.0006, 0.8351, 0.0508], ["Ga", 0.9998, 0.3355, 0.0512], ["N", 0.0, 0.5, 0.0639], ["N", 0.1667, 0.8333, 0.0639], ["N", 0.0, 0.0, 0.0639], ["N", 0.1667, 0.3333, 0.0639], ["N", 0.3333, 0.6667, 0.0639], ["N", 0.3333, 0.1667, 0.0639], ["N", 0.5, 0.5, 0.0639], ["N", 0.6667, 0.8333, 0.0639], ["N", 0.5, 0.0, 0.0639], ["N", 0.6667, 0.3333, 0.0639], ["N", 0.8333, 0.6667, 0.0639], ["N", 0.8333, 0.1667, 0.0639], ["Ga", 0.0, 0.5, 0.1026], ["Ga", 0.1667, 0.8333, 0.1026], ["Ga", 0.0, 0.0, 0.1026], ["Ga", 0.1667, 0.3333, 0.1026], ["Ga", 0.3333, 0.6667, 0.1026], ["Ga", 0.3333, 0.1667, 0.1026], ["Ga", 0.5, 0.5, 0.1026], ["Ga", 0.6667, 0.8333, 0.1026], ["Ga", 0.5, 0.0, 0.1026], ["Ga", 0.6667, 0.3333, 0.1026], ["Ga", 0.8333, 0.6667, 0.1026], ["Ga", 0.8333, 0.1667, 0.1026], ["N", 0.1667, 0.6667, 0.1152], ["N", 0.3333, 1.0, 0.1152], ["N", 0.1667, 0.1667, 0.1152], ["N", 0.3333, 0.5, 0.1152], ["N", 0.5, 0.8333, 0.1152], ["N", 0.5, 0.3333, 0.1152], ["N", 0.6667, 0.6667, 0.1152], ["N", 0.8333, 1.0, 0.1152], ["N", 0.6667, 0.1667, 0.1152], ["N", 0.8333, 0.5, 0.1152], ["N", 0.0, 0.8333, 0.1152], ["N", 1.0, 0.3333, 0.1152], ["Ga", 0.1667, 0.6667, 0.1539], ["Ga", 0.3333, 1.0, 0.1539], ["Ga", 0.1667, 0.1667, 0.1539], ["Ga", 0.3333, 0.5, 0.1539], ["Ga", 0.5, 0.8333, 0.1539], ["Ga", 0.5, 0.3333, 0.1539], ["Ga", 0.6667, 0.6667, 0.1539], ["Ga", 0.8333, 1.0, 0.1539], ["Ga", 0.6667, 0.1667, 0.1539], ["Ga", 0.8333, 0.5, 0.1539], ["Ga", 0.0, 0.8333, 0.1539], ["Ga", 1.0, 0.3333, 0.1539], ["N", 0.0, 0.5, 0.1665], ["N", 0.1667, 0.8333, 0.1665], ["N", 0.0, 0.0, 0.1665], ["N", 0.1667, 0.3333, 0.1665], ["N", 0.3333, 0.6667, 0.1665], ["N", 0.3333, 0.1667, 0.1665], ["N", 0.5, 0.5, 0.1665], ["N", 0.6667, 0.8333, 0.1665], ["N", 0.5, 0.0, 0.1665], ["N", 0.6667, 0.3333, 0.1665], ["N", 0.8333, 0.6667, 0.1665], ["N", 0.8333, 0.1667, 0.1665], ["Ga", 0.0, 0.5, 0.2051], ["Ga", 0.1667, 0.8333, 0.2051], ["Ga", 0.0, 0.0, 0.2051], ["Ga", 0.1667, 0.3333, 0.2051], ["Ga", 0.3333, 0.6667, 0.2051], ["Ga", 0.3333, 0.1667, 0.2051], ["Ga", 0.5, 0.5, 0.2051], ["Ga", 0.6667, 0.8333, 0.2051], ["Ga", 0.5, 0.0, 0.2051], ["Ga", 0.6667, 0.3333, 0.2051], ["Ga", 0.8333, 0.6667, 0.2051], ["Ga", 0.8333, 0.1667, 0.2051], ["N", 0.1667, 0.6667, 0.2178], ["N", 0.3333, 1.0, 0.2178], ["N", 0.1667, 0.1667, 0.2178], ["N", 0.3333, 0.5, 0.2178], ["N", 0.5, 0.8333, 0.2178], ["N", 0.5, 0.3333, 0.2178], ["N", 0.6667, 0.6667, 0.2178], ["N", 0.8333, 1.0, 0.2178], ["N", 0.6667, 0.1667, 0.2178], ["N", 0.8333, 0.5, 0.2178], ["N", 0.0, 0.8333, 0.2178], ["N", 1.0, 0.3333, 0.2178], ["H", 0.3333, 1.0, 0.2379], ["H", 0.1667, 0.1667, 0.2379], ["H", 0.3333, 0.5, 0.2379], ["H", 0.5, 0.8333, 0.2379], ["H", 0.6667, 0.6667, 0.2379], ["H", 0.6667, 0.1667, 0.2379], ["H", 0.8333, 0.5, 0.2379], ["H", 0.0, 0.8333, 0.2379], ["H", 1.0, 0.3333, 0.2379], ["O", 0.8784, 0.1709, 0.5889], ["Ti", 0.7508, 0.5578, 0.8241], ["O", 0.3682, 0.6493, 0.8025], ["Sr", 0.3401, 0.4652, 0.6196], ["N", 0.6286, 0.7572, 0.7585], ["N", 0.0352, 0.5281, 0.9586], ["Ti", 0.5832, 0.6372, 0.6619], ["Sr", 0.1282, 0.5548, 0.8262], ["N", 0.9802, 0.2227, 0.7065], ["Sr", 0.8446, 0.3118, 0.6184], ["Ti", 0.4817, 0.8352, 0.6082], ["N", 0.9991, 0.1718, 0.9715], ["Sr", 0.8582, 0.9696, 0.9352], ["Sr", 0.9378, 0.766, 0.6762], ["N", 0.2955, 0.7812, 0.9194], ["Ti", 0.6476, 0.3932, 0.6648], ["O", 0.9518, 0.8349, 0.9151], ["Sr", 0.8615, 0.3738, 0.7093], ["Ti", 0.4621, 0.4027, 0.6991], ["Ti", 0.8945, 0.4836, 0.7739], ["N", 0.6536, 0.3349, 0.5948], ["O", 0.5518, 0.9593, 0.7855], ["O", 0.4283, 0.9883, 0.6921], ["Sr", 0.4979, 0.5319, 0.781], ["O", 0.4404, 0.1045, 0.8347], ["Sr", 0.3461, 0.2642, 0.8328], ["O", 0.3544, 0.3891, 0.9284], ["N", 0.9785, 0.6878, 0.7561], ["O", 0.0366, 0.7016, 0.6395], ["Ti", 0.4825, 0.9438, 0.928], ["O", 0.5131, 0.5017, 0.5884], ["Ti", 0.9794, 0.0997, 0.7296], ["O", 0.6151, 0.8979, 0.9207], ["Sr", 0.0895, 0.1412, 0.6704], ["O", 0.95, 0.3878, 0.7948], ["O", 0.9218, 0.107, 0.6363], ["O", 0.0645, 0.9408, 0.7958], ["O", 0.1963, 0.9796, 0.6719], ["O", 0.0209, 0.6392, 0.7012], ["O", 0.4721, 0.9796, 0.5899], ["O", 0.794, 0.4655, 0.8498], ["O", 0.0048, 0.5255, 0.5913], ["O", 0.1533, 0.3404, 0.835], ["O", 0.4763, 0.0881, 0.9108], ["O", 0.432, 0.4148, 0.7374], ["Ti", 0.3744, 0.8051, 0.7882], ["Ti", 0.3174, 0.2228, 0.7476], ["Sr", 0.7851, 0.7101, 0.7323], ["N", 0.664, 0.5045, 0.6942], ["Ti", 0.3027, 0.9249, 0.8429], ["N", 0.3637, 0.5712, 0.8866], ["Ti", 0.0281, 0.2282, 0.8601], ["O", 0.2013, 0.1981, 0.6266], ["Sr", 0.3549, 0.0693, 0.6217], ["O", 0.7506, 0.3015, 0.6644], ["N", 0.6487, 0.5311, 0.6403], ["O", 0.8738, 0.2568, 0.8679], ["O", 0.585, 0.971, 0.7289], ["O", 0.6391, 0.8583, 0.5892], ["O", 0.7841, 0.4324, 0.9045], ["O", 0.985, 0.6476, 0.8063], ["Sr", 0.6532, 0.013, 0.6752], ["Sr", 0.5444, 0.3241, 0.9288], ["O", 0.5703, 0.5182, 0.828], ["O", 0.2691, 0.2217, 0.7066], ["Ti", 0.3187, 0.3808, 0.8933], ["O", 0.1546, 0.3363, 0.5896], ["N", 0.2627, 0.8079, 0.7609], ["O", 0.2912, 0.7414, 0.7144], ["O", 0.4328, 0.3186, 0.8791], ["Sr", 0.5123, 0.6979, 0.8469], ["Ti", 0.0408, 0.1608, 0.6072], ["Ti", 0.0155, 0.6869, 0.6047], ["O", 0.3808, 0.262, 0.7823], ["Ti", 0.6647, 0.5016, 0.604], ["N", 0.6241, 0.4616, 0.9693], ["N", 0.1213, 0.2444, 0.8904], ["O", 0.4981, 0.9978, 0.9618], ["Ti", 0.0933, 0.7933, 0.7839], ["N", 0.1358, 0.9277, 0.8524], ["O", 0.1632, 0.8459, 0.5906], ["Sr", 0.7935, 0.8484, 0.6189], ["N", 0.3611, 0.8144, 0.8603], ["O", 0.3406, 0.6783, 0.5924], ["Ti", 0.3407, 0.1023, 0.6933], ["O", 0.1423, 0.2119, 0.7523], ["N", 0.0705, 0.5688, 0.8774], ["Sr", 0.1011, 0.363, 0.9377], ["N", 0.8096, 0.8166, 0.9732], ["Sr", 0.1992, 0.9687, 0.9213], ["Ti", 0.8917, 0.4276, 0.8775], ["Ti", 0.4021, 0.928, 0.7276], ["O", 0.456, 0.9102, 0.6395], ["O", 0.0561, 0.497, 0.7442], ["O", 0.2552, 0.8281, 0.8109], ["Ti", 0.0015, 0.9207, 0.8301], ["O", 0.3439, 0.6607, 0.9646], ["O", 0.8514, 0.0576, 0.7585], ["Sr", 0.8833, 0.6388, 0.9459], ["N", 0.1533, 0.834, 0.9621], ["O", 0.836, 0.7491, 0.8362], ["Ti", 0.1111, 0.6707, 0.7332], ["O", 0.5238, 0.7064, 0.6348], ["N", 0.8393, 0.6662, 0.5927], ["N", 0.4107, 0.5131, 0.6811], ["Sr", 0.4984, 0.6481, 0.9353], ["O", 0.9663, 0.0642, 0.8381], ["O", 0.7658, 0.3562, 0.7526], ["N", 0.371, 0.0878, 0.7353], ["O", 0.9552, 0.9439, 0.7123], ["O", 0.7236, 0.4786, 0.7916], ["N", 0.4628, 0.2565, 0.6725], ["Sr", 0.0099, 0.2039, 0.7928], ["Ti", 0.2016, 0.7007, 0.9535], ["Sr", 0.5669, 0.1991, 0.7791], ["O", 0.9998, 0.9999, 0.5898], ["Sr", 0.9414, 0.7185, 0.8775], ["O", 0.7331, 0.8049, 0.6713], ["Ti", 0.6611, 0.9283, 0.7587], ["Sr", 0.5904, 0.2074, 0.8712], ["Ti", 0.2702, 0.6802, 0.8871], ["Sr", 0.2501, 0.7747, 0.6685], ["Sr", 0.2172, 0.4367, 0.7211]]}, "structure_after_r2scan": {"lattice_angstrom": [[9.567, 5.524, 0.0], [-9.567, 5.524, 0.0], [0.0, 0.0, 50.64]], "sites_fractional": [["Ga", 0.9969, 0.4989, 0.5543], ["Ga", 0.1657, 0.8342, 0.5545], ["Ga", 0.9948, 0.994, 0.5535], ["Ga", 0.1617, 0.3352, 0.5541], ["Ga", 0.3301, 0.6656, 0.5552], ["Ga", 0.3322, 0.169, 0.5465], ["Ga", 0.499, 0.5007, 0.5527], ["Ga", 0.6612, 0.835, 0.5539], ["Ga", 0.4993, 0.9981, 0.5548], ["Ga", 0.6661, 0.329, 0.5571], ["Ga", 0.8322, 0.6653, 0.5554], ["Ga", 0.8366, 0.1645, 0.5546], ["N", 0.1657, 0.6673, 0.542], ["N", 0.3322, 0.0004, 0.5416], ["N", 0.1623, 0.1659, 0.5413], ["N", 0.331, 0.4999, 0.5417], ["N", 0.4941, 0.8309, 0.5409], ["N", 0.5016, 0.3336, 0.5408], ["N", 0.667, 0.6694, 0.5418], ["N", 0.8309, 0.9964, 0.5408], ["N", 0.6665, 0.164, 0.5426], ["N", 0.8293, 0.4973, 0.5416], ["N", 0.9988, 0.8309, 0.5413], ["N", 0.9983, 0.3355, 0.5407], ["Ga", 0.1665, 0.6661, 0.5033], ["Ga", 0.3333, 0.9977, 0.5022], ["Ga", 0.1639, 0.1667, 0.5021], ["Ga", 0.3328, 0.5006, 0.503], ["Ga", 0.4992, 0.8326, 0.5029], ["Ga", 0.5032, 0.3355, 0.5021], ["Ga", 0.6681, 0.6683, 0.5032], ["Ga", 0.8324, 0.9995, 0.5028], ["Ga", 0.6671, 0.1669, 0.5038], ["Ga", 0.8328, 0.4997, 0.5035], ["Ga", 0.9992, 0.8322, 0.503], ["Ga", 0.9992, 0.334, 0.5028], ["N", 0.0, 0.5, 0.4901], ["N", 0.1667, 0.8333, 0.4901], ["N", 0.0, 0.0, 0.4901], ["N", 0.1667, 0.3333, 0.4901], ["N", 0.3333, 0.6667, 0.4901], ["N", 0.3333, 0.1667, 0.4901], ["N", 0.5, 0.5, 0.4901], ["N", 0.6667, 0.8333, 0.4901], ["N", 0.5, 0.0, 0.4901], ["N", 0.6667, 0.3333, 0.4901], ["N", 0.8333, 0.6667, 0.4901], ["N", 0.8333, 0.1667, 0.4901], ["Ga", 0.0, 0.5, 0.4515], ["Ga", 0.1667, 0.8333, 0.4515], ["Ga", 0.0, 0.0, 0.4515], ["Ga", 0.1667, 0.3333, 0.4515], ["Ga", 0.3333, 0.6667, 0.4515], ["Ga", 0.3333, 0.1667, 0.4515], ["Ga", 0.5, 0.5, 0.4515], ["Ga", 0.6667, 0.8333, 0.4515], ["Ga", 0.5, 0.0, 0.4515], ["Ga", 0.6667, 0.3333, 0.4515], ["Ga", 0.8333, 0.6667, 0.4515], ["Ga", 0.8333, 0.1667, 0.4515], ["N", 0.1667, 0.6667, 0.4388], ["N", 0.3333, 1.0, 0.4388], ["N", 0.1667, 0.1667, 0.4388], ["N", 0.3333, 0.5, 0.4388], ["N", 0.5, 0.8333, 0.4388], ["N", 0.5, 0.3333, 0.4388], ["N", 0.6667, 0.6667, 0.4388], ["N", 0.8333, 1.0, 0.4388], ["N", 0.6667, 0.1667, 0.4388], ["N", 0.8333, 0.5, 0.4388], ["N", 0.0, 0.8333, 0.4388], ["N", 1.0, 0.3333, 0.4388], ["Ga", 0.1667, 0.6667, 0.4002], ["Ga", 0.3333, 1.0, 0.4002], ["Ga", 0.1667, 0.1667, 0.4002], ["Ga", 0.3333, 0.5, 0.4002], ["Ga", 0.5, 0.8333, 0.4002], ["Ga", 0.5, 0.3333, 0.4002], ["Ga", 0.6667, 0.6667, 0.4002], ["Ga", 0.8333, 1.0, 0.4002], ["Ga", 0.6667, 0.1667, 0.4002], ["Ga", 0.8333, 0.5, 0.4002], ["Ga", 0.0, 0.8333, 0.4002], ["Ga", 1.0, 0.3333, 0.4002], ["N", 0.0, 0.5, 0.3876], ["N", 0.1667, 0.8333, 0.3876], ["N", 0.0, 0.0, 0.3876], ["N", 0.1667, 0.3333, 0.3876], ["N", 0.3333, 0.6667, 0.3876], ["N", 0.3333, 0.1667, 0.3876], ["N", 0.5, 0.5, 0.3876], ["N", 0.6667, 0.8333, 0.3876], ["N", 0.5, 0.0, 0.3876], ["N", 0.6667, 0.3333, 0.3876], ["N", 0.8333, 0.6667, 0.3876], ["N", 0.8333, 0.1667, 0.3876], ["Ga", 0.0, 0.5, 0.3489], ["Ga", 0.1667, 0.8333, 0.3489], ["Ga", 0.0, 0.0, 0.3489], ["Ga", 0.1667, 0.3333, 0.3489], ["Ga", 0.3333, 0.6667, 0.3489], ["Ga", 0.3333, 0.1667, 0.3489], ["Ga", 0.5, 0.5, 0.3489], ["Ga", 0.6667, 0.8333, 0.3489], ["Ga", 0.5, 0.0, 0.3489], ["Ga", 0.6667, 0.3333, 0.3489], ["Ga", 0.8333, 0.6667, 0.3489], ["Ga", 0.8333, 0.1667, 0.3489], ["N", 0.1667, 0.6667, 0.3363], ["N", 0.3333, 1.0, 0.3363], ["N", 0.1667, 0.1667, 0.3363], ["N", 0.3333, 0.5, 0.3363], ["N", 0.5, 0.8333, 0.3363], ["N", 0.5, 0.3333, 0.3363], ["N", 0.6667, 0.6667, 0.3363], ["N", 0.8333, 1.0, 0.3363], ["N", 0.6667, 0.1667, 0.3363], ["N", 0.8333, 0.5, 0.3363], ["N", 0.0, 0.8333, 0.3363], ["N", 1.0, 0.3333, 0.3363], ["H", 0.3333, 1.0, 0.3161], ["H", 0.1667, 0.1667, 0.3161], ["H", 0.3333, 0.5, 0.3161], ["H", 0.5, 0.8333, 0.3161], ["H", 0.6667, 0.6667, 0.3161], ["H", 0.6667, 0.1667, 0.3161], ["H", 0.8333, 0.5, 0.3161], ["H", 0.0, 0.8333, 0.3161], ["H", 1.0, 0.3333, 0.3161], ["Ga", 0.0066, 0.5059, 0.9973], ["Ga", 0.1636, 0.8365, 0.9987], ["Ga", 0.9782, 0.9966, 0.9957], ["Ga", 0.1463, 0.3103, 0.9993], ["Ga", 0.3417, 0.6634, 0.0012], ["Ga", 0.3314, 0.161, 0.0084], ["Ga", 0.513, 0.4872, 0.9986], ["Ga", 0.6801, 0.8295, 0.0003], ["Ga", 0.5087, 0.0038, 0.998], ["Ga", 0.6674, 0.3553, 0.9973], ["Ga", 0.826, 0.6887, 0.0015], ["Ga", 0.8525, 0.1718, 0.9987], ["N", 0.1745, 0.6707, 0.0119], ["N", 0.3386, 0.9965, 0.0123], ["N", 0.1624, 0.1566, 0.0129], ["N", 0.3324, 0.485, 0.009], ["N", 0.5096, 0.8364, 0.0112], ["N", 0.498, 0.3239, 0.0156], ["N", 0.6521, 0.6568, 0.0159], ["N", 0.8277, 0.0024, 0.0148], ["N", 0.6774, 0.1798, 0.0081], ["N", 0.8412, 0.5159, 0.0104], ["N", 0.0042, 0.8432, 0.0131], ["N", 0.0026, 0.3432, 0.0137], ["Ga", 0.1666, 0.6665, 0.0505], ["Ga", 0.3338, 0.9966, 0.0516], ["Ga", 0.1633, 0.1648, 0.0517], ["Ga", 0.3336, 0.4968, 0.0497], ["Ga", 0.5028, 0.8345, 0.0504], ["Ga", 0.5018, 0.3345, 0.053], ["Ga", 0.665, 0.6658, 0.0528], ["Ga", 0.833, 0.0004, 0.0519], ["Ga", 0.6695, 0.1697, 0.0492], ["Ga", 0.8355, 0.5028, 0.0498], ["Ga", 0.0011, 0.8356, 0.0509], ["Ga", 0.9997, 0.3351, 0.0514], ["N", 0.0, 0.5, 0.0639], ["N", 0.1667, 0.8333, 0.0639], ["N", 0.0, 0.0, 0.0639], ["N", 0.1667, 0.3333, 0.0639], ["N", 0.3333, 0.6667, 0.0639], ["N", 0.3333, 0.1667, 0.0639], ["N", 0.5, 0.5, 0.0639], ["N", 0.6667, 0.8333, 0.0639], ["N", 0.5, 0.0, 0.0639], ["N", 0.6667, 0.3333, 0.0639], ["N", 0.8333, 0.6667, 0.0639], ["N", 0.8333, 0.1667, 0.0639], ["Ga", 0.0, 0.5, 0.1026], ["Ga", 0.1667, 0.8333, 0.1026], ["Ga", 0.0, 0.0, 0.1026], ["Ga", 0.1667, 0.3333, 0.1026], ["Ga", 0.3333, 0.6667, 0.1026], ["Ga", 0.3333, 0.1667, 0.1026], ["Ga", 0.5, 0.5, 0.1026], ["Ga", 0.6667, 0.8333, 0.1026], ["Ga", 0.5, 0.0, 0.1026], ["Ga", 0.6667, 0.3333, 0.1026], ["Ga", 0.8333, 0.6667, 0.1026], ["Ga", 0.8333, 0.1667, 0.1026], ["N", 0.1667, 0.6667, 0.1152], ["N", 0.3333, 1.0, 0.1152], ["N", 0.1667, 0.1667, 0.1152], ["N", 0.3333, 0.5, 0.1152], ["N", 0.5, 0.8333, 0.1152], ["N", 0.5, 0.3333, 0.1152], ["N", 0.6667, 0.6667, 0.1152], ["N", 0.8333, 1.0, 0.1152], ["N", 0.6667, 0.1667, 0.1152], ["N", 0.8333, 0.5, 0.1152], ["N", 0.0, 0.8333, 0.1152], ["N", 1.0, 0.3333, 0.1152], ["Ga", 0.1667, 0.6667, 0.1539], ["Ga", 0.3333, 1.0, 0.1539], ["Ga", 0.1667, 0.1667, 0.1539], ["Ga", 0.3333, 0.5, 0.1539], ["Ga", 0.5, 0.8333, 0.1539], ["Ga", 0.5, 0.3333, 0.1539], ["Ga", 0.6667, 0.6667, 0.1539], ["Ga", 0.8333, 1.0, 0.1539], ["Ga", 0.6667, 0.1667, 0.1539], ["Ga", 0.8333, 0.5, 0.1539], ["Ga", 0.0, 0.8333, 0.1539], ["Ga", 1.0, 0.3333, 0.1539], ["N", 0.0, 0.5, 0.1665], ["N", 0.1667, 0.8333, 0.1665], ["N", 0.0, 0.0, 0.1665], ["N", 0.1667, 0.3333, 0.1665], ["N", 0.3333, 0.6667, 0.1665], ["N", 0.3333, 0.1667, 0.1665], ["N", 0.5, 0.5, 0.1665], ["N", 0.6667, 0.8333, 0.1665], ["N", 0.5, 0.0, 0.1665], ["N", 0.6667, 0.3333, 0.1665], ["N", 0.8333, 0.6667, 0.1665], ["N", 0.8333, 0.1667, 0.1665], ["Ga", 0.0, 0.5, 0.2051], ["Ga", 0.1667, 0.8333, 0.2051], ["Ga", 0.0, 0.0, 0.2051], ["Ga", 0.1667, 0.3333, 0.2051], ["Ga", 0.3333, 0.6667, 0.2051], ["Ga", 0.3333, 0.1667, 0.2051], ["Ga", 0.5, 0.5, 0.2051], ["Ga", 0.6667, 0.8333, 0.2051], ["Ga", 0.5, 0.0, 0.2051], ["Ga", 0.6667, 0.3333, 0.2051], ["Ga", 0.8333, 0.6667, 0.2051], ["Ga", 0.8333, 0.1667, 0.2051], ["N", 0.1667, 0.6667, 0.2178], ["N", 0.3333, 1.0, 0.2178], ["N", 0.1667, 0.1667, 0.2178], ["N", 0.3333, 0.5, 0.2178], ["N", 0.5, 0.8333, 0.2178], ["N", 0.5, 0.3333, 0.2178], ["N", 0.6667, 0.6667, 0.2178], ["N", 0.8333, 1.0, 0.2178], ["N", 0.6667, 0.1667, 0.2178], ["N", 0.8333, 0.5, 0.2178], ["N", 0.0, 0.8333, 0.2178], ["N", 1.0, 0.3333, 0.2178], ["H", 0.3333, 1.0, 0.2379], ["H", 0.1667, 0.1667, 0.2379], ["H", 0.3333, 0.5, 0.2379], ["H", 0.5, 0.8333, 0.2379], ["H", 0.6667, 0.6667, 0.2379], ["H", 0.6667, 0.1667, 0.2379], ["H", 0.8333, 0.5, 0.2379], ["H", 0.0, 0.8333, 0.2379], ["H", 1.0, 0.3333, 0.2379], ["O", 0.875, 0.1649, 0.5891], ["Ti", 0.7491, 0.5312, 0.8246], ["O", 0.3545, 0.6178, 0.803], ["Sr", 0.3353, 0.4527, 0.6199], ["N", 0.6213, 0.7345, 0.7594], ["N", 0.0336, 0.5177, 0.9592], ["Ti", 0.5773, 0.6163, 0.6621], ["Sr", 0.1175, 0.5273, 0.8276], ["N", 0.9747, 0.2047, 0.7072], ["Sr", 0.839, 0.3013, 0.6188], ["Ti", 0.4757, 0.8245, 0.6081], ["N", 0.9956, 0.1686, 0.9717], ["Sr", 0.8554, 0.9577, 0.9344], ["Sr", 0.9361, 0.7479, 0.6762], ["N", 0.2844, 0.7636, 0.9187], ["Ti", 0.6371, 0.3667, 0.6657], ["O", 0.9379, 0.8098, 0.915], ["Sr", 0.8499, 0.3472, 0.7101], ["Ti", 0.454, 0.3797, 0.7], ["Ti", 0.88, 0.4482, 0.7744], ["N", 0.6566, 0.3303, 0.5943], ["O", 0.5367, 0.9283, 0.7866], ["O", 0.4112, 0.9572, 0.6928], ["Sr", 0.4931, 0.5068, 0.7812], ["O", 0.4261, 0.0761, 0.8348], ["Sr", 0.34, 0.2442, 0.8329], ["O", 0.3488, 0.3651, 0.9298], ["N", 0.9595, 0.6537, 0.7582], ["O", 0.03, 0.6768, 0.6398], ["Ti", 0.4739, 0.9246, 0.9292], ["O", 0.5089, 0.492, 0.5885], ["Ti", 0.9681, 0.079, 0.7305], ["O", 0.6058, 0.8777, 0.9228], ["Sr", 0.0768, 0.1195, 0.6711], ["O", 0.946, 0.364, 0.796], ["O", 0.9128, 0.0939, 0.6365], ["O", 0.0521, 0.9109, 0.7974], ["O", 0.1863, 0.9579, 0.6712], ["O", 0.0064, 0.6174, 0.7026], ["O", 0.4663, 0.9691, 0.5904], ["O", 0.7849, 0.4373, 0.8513], ["O", 0.9997, 0.5151, 0.591], ["O", 0.1454, 0.3143, 0.8367], ["O", 0.4682, 0.0607, 0.9093], ["O", 0.4218, 0.3899, 0.7381], ["Ti", 0.3596, 0.7735, 0.7889], ["Ti", 0.3053, 0.1965, 0.7478], ["Sr", 0.7784, 0.6915, 0.7317], ["N", 0.6551, 0.4746, 0.6955], ["Ti", 0.2911, 0.8956, 0.8433], ["N", 0.3583, 0.5478, 0.8883], ["Ti", 0.0222, 0.2003, 0.8617], ["O", 0.1923, 0.1857, 0.6276], ["Sr", 0.3284, 0.042, 0.623], ["O", 0.7395, 0.2737, 0.6649], ["N", 0.6378, 0.5039, 0.641], ["O", 0.8664, 0.2261, 0.8697], ["O", 0.5692, 0.9423, 0.73], ["O", 0.6361, 0.8496, 0.5899], ["O", 0.7741, 0.3987, 0.9058], ["O", 0.9677, 0.623, 0.8097], ["Sr", 0.6385, 0.9986, 0.6743], ["Sr", 0.5355, 0.2898, 0.932], ["O", 0.5668, 0.4937, 0.8282], ["O", 0.2612, 0.1979, 0.7074], ["Ti", 0.3141, 0.3567, 0.8949], ["O", 0.1525, 0.3267, 0.5899], ["N", 0.2466, 0.7782, 0.7618], ["O", 0.2755, 0.7095, 0.7153], ["O", 0.4259, 0.2951, 0.8799], ["Sr", 0.5043, 0.668, 0.847], ["Ti", 0.0343, 0.1518, 0.6076], ["Ti", 0.01, 0.6739, 0.6049], ["O", 0.3684, 0.2358, 0.7826], ["Ti", 0.6596, 0.4907, 0.6044], ["N", 0.6175, 0.4558, 0.9691], ["N", 0.1163, 0.2171, 0.8922], ["O", 0.5024, 0.0099, 0.9613], ["Ti", 0.077, 0.7618, 0.7857], ["N", 0.1248, 0.8938, 0.8548], ["O", 0.1565, 0.8356, 0.5912], ["Sr", 0.7884, 0.8391, 0.6198], ["N", 0.3484, 0.7821, 0.8601], ["O", 0.3365, 0.6673, 0.5923], ["Ti", 0.3284, 0.0769, 0.6939], ["O", 0.1306, 0.186, 0.7531], ["N", 0.0618, 0.5369, 0.8795], ["Sr", 0.0901, 0.3489, 0.9365], ["N", 0.807, 0.8121, 0.9734], ["Sr", 0.1899, 0.9481, 0.9169], ["Ti", 0.8822, 0.396, 0.8789], ["Ti", 0.3866, 0.8989, 0.7282], ["O", 0.445, 0.891, 0.6398], ["O", 0.0428, 0.4692, 0.7448], ["O", 0.2386, 0.7936, 0.8119], ["Ti", 0.9915, 0.8901, 0.8319], ["O", 0.3532, 0.6734, 0.9645], ["O", 0.8395, 0.0352, 0.7594], ["Sr", 0.8753, 0.6249, 0.9476], ["N", 0.1538, 0.8284, 0.9614], ["O", 0.8236, 0.7225, 0.8386], ["Ti", 0.0966, 0.6434, 0.7345], ["O", 0.5211, 0.6918, 0.6356], ["N", 0.8356, 0.6589, 0.5935], ["N", 0.4072, 0.4956, 0.6823], ["Sr", 0.5005, 0.6265, 0.9376], ["O", 0.9617, 0.0368, 0.8397], ["O", 0.7535, 0.3148, 0.7539], ["N", 0.358, 0.0602, 0.7358], ["O", 0.9487, 0.9252, 0.7131], ["O", 0.7126, 0.4398, 0.793], ["N", 0.4522, 0.2307, 0.6735], ["Sr", 0.001, 0.1773, 0.7939], ["Ti", 0.1968, 0.691, 0.9532], ["Sr", 0.5494, 0.1672, 0.7802], ["O", 0.996, 0.9923, 0.59], ["Sr", 0.927, 0.6831, 0.8787], ["O", 0.7309, 0.7795, 0.6717], ["Ti", 0.6496, 0.9042, 0.7597], ["Sr", 0.5793, 0.1881, 0.8708], ["Ti", 0.2629, 0.6547, 0.8879], ["Sr", 0.2419, 0.7462, 0.669], ["Sr", 0.2111, 0.4181, 0.7218]]}, "definitions": "The barrier for holes is the channel's valence edge less the insulator's, and that for electrons is the insulator's conduction edge less the channel's. By our own rule, the glass's valence edge passes over one filled level for every 20 anions, which in oxides usually puts it 0.2 to 0.7 eV under the highest, and with nitrogen can put it further. Its conduction edge passes over up to as many empty levels that are spread over fewer than ten atoms.", "run_times": ["r²SCAN and HSE06 on the channel's crystal (4 atoms): 11 s on 16 vCPUs (Intel Xeon).", "melt, quench and vibrations of the glass with PET-MAD, 6 runs (106 atoms): 2,241 to 2,331 s each on 4 vCPUs (AMD EPYC).", "r²SCAN relaxation of the glass in the DFT code, 6 runs (106 atoms): 180 to 660 s each on 16 vCPUs (AMD EPYC, Intel Xeon).", "levels of the glass in the DFT code, once with HSE06 and twice with dielectric-dependent PBE0, 6 runs (106 atoms): 313 to 678 s each on 16 vCPUs (AMD EPYC, Intel Xeon).", "melt and quench of the insulator on the channel with PET-MAD, 10 runs (291 atoms): 719 to 1,641 s each on 16 vCPUs (AMD EPYC, Intel Xeon).", "r²SCAN relaxation of the stack in the DFT code, 10 runs (381 atoms): 580 to 1,296 s each on 16 vCPUs (AMD EPYC, Intel Xeon)."]}